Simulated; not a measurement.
{"formula": "Li2NiO2", "space_group": "P-3m1", "property": "electric field gradients and quadrupole couplings", "method": {"name": "r²SCAN+U (U = 2.4 eV on Ni)", "program": "our DFT code", "known_error": "In our tests on 74 crystals, none a known magnet or with a U, 83 quadrupole couplings lay typically 10% from the measured ones, but small ones can be far off, and in four salts with nearly degenerate d orbitals Fe's Mössbauer splittings were mostly 1.6 to 3 times too large."}, "notes": ["The gradients are for atoms at rest. Vzz is the tensor's principal value of largest size. A coupling is the size of eQVzz/h, for the isotope's tabulated quadrupole moment Q (Stone, IAEA, INDC(NDS)-0833, 2021).", "The gradient at Ni is less sure than the known error says. In our repeats of gradients over 0.3 × 10²¹ V/m² that passed our other checks, our DFT code's and VASP's sizes differed by over a quarter at 17 of 48 sites of Ni and 12 of 44 of Ir, against 4% of all others.", "The gradients are those of the magnetic state, whose order, uneven filling of the orbitals or slight distortion can give a site a gradient or an asymmetry that the structure's symmetry forbids. Where it makes a site's atoms differ, the largest is given. An NQR line leaves out the hyperfine field of that order, which would split it.", "The remaining notes are on the crystal's structure and ground state.", "In our tests on oxides of divalent Mn or Ni, the gap in r²SCAN with a U was mostly too narrow, by up to 1.8 eV.", "r²SCAN+U can choose the wrong magnetic order, or give one to a crystal that really has none."], "values": {"sites": {"Li": {"Vzz_1e21_V_per_m2": 0.087, "asymmetry": 0.0, "Vzz_axis": "along c (towards a neighbouring O)", "isotope": "7Li", "quadrupole_coupling_size_MHz": 0.084, "highest_NQR_line_MHz": 0.042}, "Ni": {"Vzz_1e21_V_per_m2": -0.26, "asymmetry": 0.0, "isotope": "61Ni", "quadrupole_coupling_size_MHz": 1.03, "highest_NQR_line_MHz": 0.517}, "O": {"Vzz_1e21_V_per_m2": -0.27, "asymmetry": 0.0, "isotope": "17O", "quadrupole_coupling_size_MHz": 0.167, "highest_NQR_line_MHz": 0.05}}}, "structure": {"cell": {"a": 3.089, "c": 5.026}, "sites": [["Li", "2d", "1/3", "2/3", 0.3582], ["Ni", "1a", 0, 0, 0], ["O", "2d", "1/3", "2/3", 0.7652]], "relaxed_in": "r²SCAN+U (U = 2.4 eV on Ni)", "starting_structure": "a calculated one from the Materials Project"}, "ground_state": {"method": "r²SCAN+U", "program": "our DFT code", "energy_above_hull_meV_per_atom": 0, "magnetic_order": "antiferromagnetic"}, "run_times": {"this_property": ["Our DFT code, r²SCAN+U single point with electric field gradients (10 atoms, 588 k-points, spin-polarised): 24 s on 4 vCPUs (AMD EPYC)."]}}